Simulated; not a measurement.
{"formula": "Ra3SrPo4", "space_group": "Cmmm", "property": "effective masses", "method": {"name": "r²SCAN+rVV10 without spin–orbit coupling or phonons, as the bare bands' conductivity masses, averaged over each edge's carriers at 300 K", "program": "The DFT code and BoltzTraP2 26.3.1", "known_error": "Without spin–orbit coupling, masses in compounds of Tl, Pb, Bi, Po or At can be far off, and in our tests on two lead chalcogenides were about four times the measured ones or more."}, "notes": ["A carrier's mass is the harmonic mean over directions.", "The distance to the next band is the least at one k-point, among the states within 0.1 eV of the edge.", "Spin–orbit coupling on its heavy atoms can change the masses markedly.", "Coordinates of k are in the reciprocal axes of the conventional cell.", "The remaining notes are on the crystal's structure and ground state.", "Nearly all the compounds of Po and Ra from which the hull is built are copies of like elements' compounds, so a missing competing phase is likelier than usual.", "Without spin–orbit coupling, the gap in r²SCAN+rVV10 of a compound of Pb, Bi or Po can be far wider than the real one, as it is in PbTe and Bi₂Te₃.", "With spin–orbit coupling a gap in r²SCAN+rVV10 is usually too narrow, so it needn't be nearer the real one than the gap without."], "caution": "Some of these results are doubtful; see the notes after them.", "values": {"electron_mass_mₑ": 0.4, "electron_masses_by_direction_mₑ": {"along b": 0.37, "along a": 0.41, "along c": 0.42}, "electron_density_of_states_mass_mₑ": 0.7, "effective_density_of_conduction_states_at_300_K_per_cm3": 1.5e+19, "conduction_bottom_at": "zone-boundary point k = (0, 1, 0.5)", "distance_to_the_next_conduction_band_eV": 0.03, "hole_mass_mₑ": 0.67, "hole_masses_by_direction_mₑ": {"along b": 0.65, "along c": 0.67, "along a": 0.69}, "hole_density_of_states_mass_mₑ": 1.5, "effective_density_of_valence_states_at_300_K_per_cm3": 4.6e+19, "valence_top_at": "Γ", "distance_to_the_next_valence_band_eV": 0.0}, "structure": {"cell": {"a": 10.217, "b": 14.443, "c": 5.106}, "sites": [["Ra", "2a", 0, 0, 0], ["Ra", "4f", 0.25, 0.25, 0.5], ["Sr", "2b", 0.5, 0, 0], ["Po", "4h", 0.2629, 0, 0.5], ["Po", "4i", 0, 0.2568, 0]], "relaxed_in": "r²SCAN+rVV10", "starting_structure": "a guess, made by putting other elements into another crystal's structure, with its cell estimated from like compounds, by learned potentials and a fit to DFT's volumes"}, "ground_state": {"method": "r²SCAN+rVV10", "program": "dft", "energy_above_hull_meV_per_atom": 19, "magnetic_order": "none"}, "notes_on_the_results": {"notes": ["Two bands meet at the valence top, to within 5 meV.", "HSE06 puts the conduction bottom at Γ, so the electrons' masses may differ from these."]}, "run_times": {"this_property": ["r²SCAN+rVV10 single point with band energies (8 atoms, 32 k-points, bands at 33 k-points): 21 s on 4 vCPUs (AMD EPYC).", "r²SCAN+rVV10 single point with band energies, 5 runs (8 atoms, 32 k-points): from 19 s (bands at 173 k-points) to 3.0 min (bands at 320 k-points) on 16 vCPUs, summing to 5.3 min.", "BoltzTraP2, band interpolation and Boltzmann transport (8 atoms, 7 bands, 675 irreducible k-points): 14 s on 4 vCPUs (AMD EPYC).", "Together these used 87 vCPU-minutes."]}}